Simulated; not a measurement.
{"formula": "K2BaCeBr8", "space_group": "Pmmm", "property": "effective masses", "method": {"name": "r²SCAN+rVV10 without spin–orbit coupling or phonons, as the bare bands' conductivity masses, averaged over each edge's carriers at 300 K", "program": "The DFT code and BoltzTraP2 26.3.1"}, "notes": ["A carrier's mass is the harmonic mean over directions.", "The distance to the next band is the least at one k-point, among the states within 0.1 eV of the edge.", "A density-of-states mass gives the effective density of states at 300 K, and can lie under the conductivity mass where a band isn't parabolic.", "Values are capped at 50 mₑ. A heavier mass is only rough, and the interpolation's noise can make it far too light.", "Coordinates of k are in the reciprocal axes of the conventional cell.", "The remaining notes are on the crystal's structure and ground state.", "r²SCAN leaves the 4f electron of trivalent Ce at the Fermi level, which can make an insulator a metal. A partly filled 4f shell has several states in r²SCAN, and a calculation can end in one that is up to 0.1 eV per atom above the lowest."], "caution": "Some of these results are doubtful; see the notes after them.", "structure": {"cell": {"a": 5.21, "b": 7.688, "c": 10.365}, "sites": [["K", "2q", 0, 0, 0.2505], ["Ba", "1f", 0.5, 0.5, 0], ["Ce", "1h", 0.5, 0.5, 0.5], ["Br", "2m", 0, 0.2501, 0], ["Br", "2n", 0, 0.2866, 0.5], ["Br", "4v", 0.5, 0.2689, 0.2806]], "relaxed_in": "r²SCAN+rVV10", "starting_structure": "a calculated one from the Alexandria database"}, "values": {"electron_mass_mₑ": 18, "electron_masses_by_direction_mₑ": {"along a": 6.1, "along b": "over 50", "along c": "over 50"}, "electron_density_of_states_mass_mₑ": 15, "effective_density_of_conduction_states_at_300_K_per_cm3": 1.4e+21, "conduction_bottom_at": "zone-boundary point k = (0.5, 0, 0)", "distance_to_the_next_conduction_band_eV": 0.0, "hole_mass_mₑ": 1.2, "hole_masses_by_direction_mₑ": {"along a": 0.76, "along c": 1.0, "along b": 3.7}, "hole_density_of_states_mass_mₑ": 1.5, "effective_density_of_valence_states_at_300_K_per_cm3": 4.5e+19, "valence_top_at": "zone-boundary point k = (0.5, 0, 0)", "distance_to_the_next_valence_band_eV": 0.11}, "ground_state": {"method": "r²SCAN+rVV10", "program": "dft", "energy_above_hull_meV_per_atom": 77, "magnetic_order": "none"}, "notes_on_the_results": {"notes": ["Electrons, whose edge lies at the zone-boundary point k = (0.5, 0, 0): 6.12 mₑ along a, over 180 along b and over 180 along c, with a harmonic mean of 17.7. Their density-of-states mass, with all bands and valleys, is 14.7 mₑ. At the edge's own wavevector, the next band lies 0.10 eV higher. Among the states within 0.1 eV of the edge, that vertical distance falls to zero.", "HSE06 puts the conduction bottom at zone-boundary point k = (0, 0.5, 0), so the electrons' masses may differ from these.", "The gap of these bands, 0.34 eV, is well under HSE06's with spin–orbit coupling, 1.02, so their edges may be other states than the real ones, or have other shapes.", "The conduction band may be cerium's 4f, which r²SCAN misplaces.", "The remaining notes are on the crystal's structure and ground state.", "The crystal's relaxation began in space group P2/m with 12 atoms in the primitive cell, and ended within 0.03 Å of the higher symmetry of space group Pmmm.", "In r²SCAN+rVV10, a gap as narrow as this crystal's is often half the real one, or less.", "Its Ce comes out tetravalent, with no moment, which is doubtful in a compound without N, O, F or Cl: in our tests Ce was trivalent in all 30 such compounds that had a gap and a measured structure, though most of their formulas ask for that. So the real crystal, if it exists, may have moments on Ce, and then a narrower gap or none, whatever the method's usual error."], "on_the_method": {"known_error": "We have no test on bands as narrow as its electrons', whose masses depend strongly on the functional, and whose real carriers often hop as small polarons."}}, "run_times": {"this_property": ["r²SCAN+rVV10 single point with band energies, 5 runs (12 atoms, 48 k-points): from 6 s (bands at 42 k-points) to 40 s (bands at 320 k-points) on 16 vCPUs, summing to 98 s.", "BoltzTraP2, band interpolation and Boltzmann transport (12 atoms, 10 bands, 542 irreducible k-points): 8 s on 4 vCPUs (Intel Xeon).", "Together these used 27 vCPU-minutes."]}}